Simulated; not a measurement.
{"fragment": "CH3Cl", "formula": "CH3Cl", "face": "C49-TiSi₂(021)", "about": "Part of a network of reactions for the thermal atomic layer deposition of TiSi2 on itself. The slab was cut from the crystal at rev-vdW-DF2's lattice (a = 3.537, b = 13.585, c = 3.572 Å), and is 8.6 Å thick, with its lowest 56% of atoms held and Si outermost. In rev-vdW-DF2 it had the lowest surface energy, by only 0.1%, of 34 endings of 9 low-index faces that aren't polar, each in its smallest cell, at chemical potentials midway between those of the film's equilibria with its two neighbouring solids. In rev-vdW-DF2's tests of this slab with Cl, CO and an adatom, a finer k-mesh than the energies' moved an energy of adsorption by up to 0.010 eV (0.7%), a wider cell (where the site was the same) by 0.01 eV (0.8%), and more held layers by 0.04 eV (3.3%), where the percentages are of those energies' mean size. By rev-vdW-DF2's static energies this ending would take up more Si even at the film's Si-poor limit, so a lone fragment here binds to a face that would probably be partly covered. The solid TiSi2 of a cycle's reactions is the usual form, against which this one's static energy is -0.015 eV an atom in rev-vdW-DF2. The film is taken to be this form of the crystal, though it may grow in another, or be amorphous.", "method": "Plane-wave PAW DFT. rev-vdW-DF2 made the structures and vibrations, from starts that learned potentials proposed, and r²SCAN+rVV10, optB88-vdW and RPBE are single points on those structures. optB88-vdW is close kin to rev-vdW-DF2, so their agreement shows little, and RPBE has no dispersion, so it binds large fragments too weakly. A star marks what is adsorbed. Each fragment is alone in its cell on a clean face, where a film that grows is crowded and rough. Energies are electronic, with no zero-point energy unless they say so. The slab is Ti30Si60, with its lowest 50 atoms held, in a cell of 1.36 nm² by 25 Å, with a dipole correction. Its k-mesh is 2×2 shifted for structures and 3×3 for energies, which are extrapolated from a Gaussian smearing of 0.2 eV. Each energy had a search for lower electronic states. rev-vdW-DF2's also tested for a magnet, and the other methods have spin only where it found one. Free molecules and solids were relaxed in rev-vdW-DF2 too, in cells and meshes of their own, and each method has one cutoff for them and the slab. Atoms count as bonded within 1.22 times the sum of their covalent radii plus 0.1 Å, and hollows of different stacking aren't told apart. Wavenumbers are with the slab held still, so by the reduced mass the stretch of a bond to one of its atoms is too low, by up to about half where that atom is much the lighter.", "search": "The learned potential PET-MAD relaxed 40 starts, which were made by docking it at random sites. It then tried 16 changes to the lowest. Another learned potential relaxed 96 more starts. DFT relaxed 5 of the proposed structures.", "known_errors": ["Against 9 binding energies of H, O and small molecules on Ru, Rh and Ir, derived from measurements, the mean absolute error was 0.33 eV (29% of the mean size) in rev-vdW-DF2, 0.49 (43%) in r²SCAN+rVV10, 0.33 (29%) in optB88-vdW and 0.29 (25%) in RPBE. In rev-vdW-DF2, all of them were too strong. RPBE's error is mostly that of NH₃ and two alkanes, which it binds too weakly or not at all. In rev-vdW-DF2, 7 differences between them of over 0.2 eV (0.61 on average) were 25% off, and 100% had the right sign. So rev-vdW-DF2 missed our pass mark (0.2 eV and 25%, with differences under 50% off and 85% right in sign). Trends between faces are barely tested. No measured case had a halogen, a precursor or a large ligand, or was on Mo or a compound.", "A random 75 early fragments were searched again, about three times as hard and from another seed. In rev-vdW-DF2 that found a state over 0.1 eV lower (3% of a mean formation energy) in 6 of them, by at most 0.8 eV. The larger ones among them had had about 50 to 65 starts on PET-MAD, where later ones have 112."], "adsorption_energy_eV": {"reaction": "CH3Cl(g) → CH3Cl*", "rev-vdW-DF2": -0.28, "r²SCAN+rVV10": -0.29, "optB88-vdW": -0.33, "RPBE": 0.07, "range": "0.40 eV, 165% of their mean size (0.05 eV without RPBE)", "signs": "differ, but only by RPBE's"}, "formation_energy_eV": {"reaction": "CH4(g) + HCl(g) → CH3Cl* + H2(g)", "rev-vdW-DF2": 0.56, "r²SCAN+rVV10": 0.66, "optB88-vdW": 0.49, "RPBE": 1.01, "range": "0.52 eV, 76% of their mean size (0.17 eV without RPBE)", "signs": "agree"}, "desorption": {"about": "Whole, by detailed balance with an ideal gas, assuming that every collision sticks with no barrier, on 15 sites a nm². It may react sooner. The adsorbate's atoms vibrate harmonically on a rigid slab, with imaginary modes and those under 50 cm⁻¹ raised to that, which understates the entropy of what is loosely bound.", "°C": [200, 300, 400], "rev-vdW-DF2_zero_point_change_on_adsorbing_eV": 0.02, "free_energy_of_adsorption_at_10_Pa_eV": {"rev-vdW-DF2": [0.72, 0.91, 1.1], "r²SCAN+rVV10": [0.71, 0.91, 1.1], "optB88-vdW": [0.67, 0.86, 1.05]}, "log10_rate_constant_per_s": {"rev-vdW-DF2": [11.7, 12.0, 12.2], "r²SCAN+rVV10": [11.7, 12.0, 12.2], "optB88-vdW": [11.2, 11.6, 11.9], "range": [0.5, 0.4, 0.3]}, "unbound_at_this_structure_or_too_weakly_bound_for_a_rate_in": ["RPBE"]}, "in_rev-vdW-DF2": {"bonded": "no bond to the slab", "bonds_to_the_slab_Å": "none, and the nearest contact is 3.10 Å", "own_bonds_Å": {"C1–H2": 1.09, "C1–H3": 1.1, "C1–H4": 1.09, "C1–Cl5": 1.8}, "bader_charge_e": 0.0, "bader_charges_e": {"C1": 0.12, "H2": 0.06, "H3": 0.05, "H4": 0.06, "Cl5": -0.27}, "work_function_eV": {"clean": 4.95, "with_it": 4.71}, "largest_move_of_a_slab_atom_Å": 0.01, "wavenumbers_cm-1": "23 35 48 58 60 94 684 992 994 1324 1416 1418 2968 3063 3081", "poses_and_their_eV_above_it_on_the_structures_mesh": [["no bond to the slab", 0.0], ["Cl to 1 Ti", 0.0], ["no bond to the slab", 0.02]], "structure_Å": "C1 0.00 0.00 3.08; H2 0.93 0.48 2.76; H3 -0.82 0.27 2.41; H4 -0.24 0.25 4.12; Cl5 0.23 -1.78 2.99"}, "run_times": ["a search for a fragment's poses with the learned potential PET-MAD (95 atoms): 182 s on 16 vCPUs (AMD EPYC).", "relaxations with a learned potential, and not DFT (95 atoms): 14 s on one shared H100.", "rev-vdW-DF2 relaxation of a slab, 6 runs (90 to 95 atoms): 52 to 473 s each on 16 vCPUs (AMD EPYC, Intel Xeon).", "rev-vdW-DF2 single point on a slab, with a search for lower electronic states, 4 runs (90 to 95 atoms): 31 to 348 s each on 16 vCPUs (AMD EPYC, Intel Xeon).", "r²SCAN+rVV10 single point on a slab, with a search for lower electronic states, 2 runs (90 to 95 atoms): 119 to 230 s each on 16 vCPUs (AMD EPYC, Intel Xeon).", "optB88-vdW single point on a slab, with a search for lower electronic states, 2 runs (90 to 95 atoms): 33 to 184 s each on 16 vCPUs (AMD EPYC, Intel Xeon).", "RPBE single point on a slab, with a search for lower electronic states, 2 runs (90 to 95 atoms): 44 to 54 s each on 16 vCPUs (AMD EPYC, Intel Xeon).", "rev-vdW-DF2 force constants of an adsorbate by finite differences in the DFT code (95 atoms): 391 s on 16 vCPUs (AMD EPYC)."]}